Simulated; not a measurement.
{"formula": "Tl2CdSnS4", "space_group": "I-42m", "property": "lattice thermal conductivity", "of": {"temperature_K": 300}, "method": {"name": "the phonons' Boltzmann equation with three-phonon, four-phonon and isotope scattering, and wave-like tunnelling between branches, on forces from r²SCAN+rVV10", "program": "The DFT code, phono3py 4.13 and FourPhonon 1.3, with our own scripts for the force constants", "known_error": "In our test of r²SCAN near 300 K on 7 crystals with such strongly damped phonons, it was typically a factor of 1.4 from the measured value, and mostly too low."}, "notes": ["The crystal is taken as perfectly ordered, and any mixing of its elements on one kind of site, as in a solid solution, would usually lower the conductivity, and greatly if their masses differ widely.", "The conductivity is a mean over directions, for the perfect lattice as it is at 0 K, whether or not that survives to this temperature.", "The force constants were fitted to the forces in 140 randomly displaced supercells, with Born charges found by perturbation theory with r²SCAN.", "The strongest bonds set the cubic forces' share, which says little of a loosely held atom.", "The carriers' medians are weighted by the heat that each mode carries, and that of the free path needn't be the product of the other two. These medians follow whichever modes still carry the heat, so more scattering can raise them.", "The carriers' speed along a direction is only its part that way, and the figures that name no direction are of the mean.", "Branches are counted from the lowest at each wavevector.", "The phonons' mesh has 1,458 wavevectors, and a listed mode's share of the heat is that of all its equivalent wavevectors together. The modes nearest Γ also stand for the longer waves that the mesh misses, so their shares, and those of the lowest frequencies, depend on the mesh. The four-phonon rates are sampled at random, so the lifetime and share of a mode that is scattered mostly that way can be far off.", "Tunnelling between branches is in the conductivity, and is left out of the shares of the heat and of the medians.", "Wavevectors q are in the reciprocal axes of the conventional cell.", "The vibrations are calculated without spin–orbit coupling, which can shift them with such heavy atoms.", "The remaining notes are on the crystal's structure and ground state.", "Without spin–orbit coupling, a narrow gap in r²SCAN+rVV10 of a compound of Sb, Te, Hg or Tl can be too wide as well as too narrow.", "With spin–orbit coupling a gap in r²SCAN+rVV10 is usually too narrow, so it needn't be nearer the real one than the gap without."], "caution": "Some of these results are doubtful; see the notes after them.", "values": {"conductivity_W_per_m_K": 0.7, "conductivity_by_axis_W_per_m_K": {"a": 0.35, "b": 0.35, "c": 1.4}, "isotopically_pure_conductivity_W_per_m_K": 0.71, "conductivity_in_100_nm_grains_W_per_m_K": 0.67, "conductivity_by_axis_within_one_100_nm_grain_W_per_m_K": {"a": 0.33, "b": 0.33, "c": 1.4}, "frequency_below_which_heat_is_carried_in_100_nm_grains_cm-1": {"50%": 81, "90%": 144}, "percent_of_heat_by_the_lowest_three_branches_in_100_nm_grains": 22, "lattice_thermal_diffusivity_mm2_per_s": 0.46, "isochoric_heat_capacity_MJ_per_m3_K": 1.54, "heat_carriers": {"median_free_path_nm": 3.4, "median_speed_km_per_s": 1.7, "median_lifetime_ps": 1.6, "percent_of_heat_capacity_that_carries_half_the_heat": 4.1}, "heat_carriers_along_the_best_direction": {"median_speed_km_per_s": 2.4, "median_lifetime_ps": 1.6, "percent_of_heat_capacity_that_carries_half_the_heat": 2.9}, "heat_carriers_along_the_worst_direction": {"median_speed_km_per_s": 0.82, "median_lifetime_ps": 1.9, "percent_of_heat_capacity_that_carries_half_the_heat": 2.1}, "frequency_below_which_heat_is_carried_cm-1": {"50%": 79, "90%": 143}, "percent_of_heat_by_frequency_cm-1": {"0 to 20": 16, "20 to 40": 17, "40 to 60": 11, "60 to 80": 6, "80 to 100": 20, "100 to 120": 12, "120 to 140": 5, "140 to 160": 6, "160 to 180": 1, "over 180": 5}, "percent_of_heat_by_branch": {"1": 8, "2": 12, "3": 5, "4": 4, "5": 8, "6": 5, "7 to 24": 59}, "modes_that_carry_the_most_heat": [{"branch": 2, "at": "q = (1/9, 0, 0)", "equivalent_wavevectors": 4, "frequency_cm-1": 6, "speed_km_per_s": 1.2, "lifetime_ps": 56, "percent_of_heat": 1.5}, {"branch": 2, "at": "q = (1/9, 0, 1/9)", "equivalent_wavevectors": 8, "frequency_cm-1": 13, "speed_km_per_s": 2.0, "lifetime_ps": 9.9, "percent_of_heat": 1.2}, {"branch": 1, "at": "q = (1/9, 0, 1/9)", "equivalent_wavevectors": 8, "frequency_cm-1": 9, "speed_km_per_s": 1.2, "lifetime_ps": 24, "percent_of_heat": 1.0}, {"branch": 2, "at": "q = (2/9, 1/9, 1/9)", "equivalent_wavevectors": 16, "frequency_cm-1": 19, "speed_km_per_s": 1.6, "lifetime_ps": 6.8, "percent_of_heat": 0.9}, {"branch": 11, "at": "q = (2/9, 1/9, 4/9)", "equivalent_wavevectors": 16, "frequency_cm-1": 100, "speed_km_per_s": 3.4, "lifetime_ps": 1.6, "percent_of_heat": 0.7}, {"branch": 11, "at": "q = (1/3, 2/9, 4/9)", "equivalent_wavevectors": 16, "frequency_cm-1": 99, "speed_km_per_s": 3.2, "lifetime_ps": 1.7, "percent_of_heat": 0.7}, {"branch": 11, "at": "q = (1/3, 1/9, 4/9)", "equivalent_wavevectors": 16, "frequency_cm-1": 99, "speed_km_per_s": 3.2, "lifetime_ps": 1.7, "percent_of_heat": 0.7}, {"branch": 2, "at": "q = (1/9, 1/9, 1/9)", "equivalent_wavevectors": 8, "frequency_cm-1": 16, "speed_km_per_s": 1.5, "lifetime_ps": 11, "percent_of_heat": 0.7}], "heat_capacity_weighted_anharmonic_linewidth_percent_of_frequency": 7.1, "that_linewidth_without_four_phonon_scattering_percent": 4.1, "cubic_forces_at_classical_thermal_displacements_percent_of_harmonic": 20, "four_phonon_percent_of_heat_carrying_phonons_scattering": 33, "tunnelling_percent_of_conductivity": 17}, "structure": {"cell": {"a": 7.781, "c": 6.697}, "sites": [["Tl", "4c", 0, 0.5, 0], ["Cd", "2a", 0, 0, 0], ["Sn", "2b", 0, 0, 0.5], ["S", "8i", 0.1687, 0.1687, 0.2688]], "relaxed_in": "r²SCAN+rVV10", "starting_structure": "a calculated one, made by putting other elements into a structure from the Materials Project or the Crystallography Open Database and relaxing it with the learned potential PET-OMat"}, "ground_state": {"method": "r²SCAN+rVV10", "program": "dft", "energy_above_hull_meV_per_atom": 7, "magnetic_order": "none"}, "notes_on_the_results": {"notes": ["The conductivity would be 62% higher without four-phonon scattering, and 1% lower in the relaxation-time approximation.", "Our own correction for the longest sound waves, which phono3py's mesh samples poorly, gives 3% of the conductivity.", "The grains' walls are taken to scatter every phonon. The conductivity in grains includes 0.12 W/(m K) of tunnelling, which was calculated again with the walls' scattering added to the modes' widths. The values by axis within one grain include tunnelling.", "Tunnelling isn't calculated again for the mean values without four-phonon scattering and with one isotope of each element, but is held at 0.12 W/(m K).", "By the fitted force constants, the lowest optical mode at Γ is 23 cm⁻¹, moving the atoms mostly along c, with 47% of its kinetic energy on Tl, 19% on Sn, 18% on S and 17% on Cd; and the lowest mode of the waves that double the cell, at the zone-boundary point q = (0, 0, 1), is 13 cm⁻¹, moving the atoms mostly along c, with 100% of its kinetic energy on Tl. Under 40 cm⁻¹ the fit can be off by tens of cm⁻¹, and can hide a weak instability. A mode can be low because its atoms are heavy, so these shares needn't show which atom is held most loosely.", "At 300 K its phonons are strongly damped. Heat then also shifts their frequencies, which is left out, and can change the value by a third or more.", "A separate calculation of its harmonic spectrum, by frozen waves, found no imaginary mode at its own wavevectors."]}, "run_times": {"this_property": ["Drawing of randomly displaced supercells: 1 s on 4 vCPUs (AMD EPYC).", "r²SCAN+rVV10 single point, 114 runs: from 5 s (32 atoms, 9 k-points) to 22 s (40 atoms, 9 k-points) on 16 vCPUs, summing to 18 min.", "r²SCAN+rVV10 single point, 30 runs (24 atoms): from 9 s (9 k-points) to 27 s (12 k-points) on 4 vCPUs, summing to 8.0 min.", "r²SCAN DFPT permittivity and Born charges with their ground state (8 atoms, 5×5×5 k-mesh, further k-points of its own for the field's response): 13 s on 16 vCPUs (AMD EPYC).", "phono3py and FourPhonon, phonon Boltzmann transport with three-phonon scattering and randomly sampled four-phonon processes, after a fit of force constants to given forces (8 atoms, 1,458 three-phonon q-points): 4.8 min on 16 vCPUs (AMD EPYC).", "Together these used 6.7 vCPU-hours."]}}